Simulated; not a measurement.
{"formula": "Li4MnAlO6", "space_group": "C2", "property": "plasma frequency and Fermi velocity", "method": {"name": "r²SCAN+U (U = 1.7 eV on Mn)", "program": "The DFT code and BoltzTraP2 26.3.1", "known_error": "In our tests on 28 metals, its plasma frequencies missed the measured ones by 13% in the median and were mostly too high, most of all in the magnets Fe and FeSn, at 1.7 and 2.6 times the measured."}, "notes": ["BoltzTraP2 interpolated the bands from 1642 irreducible k-points. The sums over the Fermi surface are at 300 K, without spin–orbit coupling. The plasma frequency is Drude's, unscreened. All electrons are taken to have one mean free path λ, which isn't calculated. Correlations that make electrons heavier are left out.", "These figures depend on the U, and this method can leave a real Mott insulator metallic.", "These are the figures of the magnetic order that is given, and can change much with that order.", "The remaining notes are on the crystal's structure and ground state.", "r²SCAN+U can choose the wrong magnetic order, or give one to a crystal that really has none."], "caution": "The crystal's structure or ground state is in some doubt; see the notes after the results.", "structure": {"cell": {"a": 4.881, "b": 8.502, "c": 4.986, "beta": 109.58}, "sites": [["Li", "2a", 0, 0, 0], ["Li", "2a", 0, 0.3149, 0], ["Li", "2a", 0, 0.6607, 0], ["Li", "2b", 0, 0.1554, 0.5], ["Mn", "2b", 0, 0.8251, 0.5], ["Al", "2b", 0, 0.4929, 0.5], ["O", "4c", 0.2182, 0.6575, 0.7275], ["O", "4c", 0.2462, 0.4777, 0.2761], ["O", "4c", 0.2461, 0.8358, 0.2781]], "relaxed_in": "r²SCAN+U (U = 1.7 eV on Mn)", "starting_structure": "a calculated one from the Open Quantum Materials Database"}, "values": {"plasma_frequency_eV": 0.92, "rms_fermi_velocity_1e5_m_per_s": 0.83, "resistivity_times_mean_free_path_1e-16_ohm_m2": 53.3, "lowest_plasma_frequency_eV": 0.76, "highest_plasma_frequency_eV": 1.07, "resistivity_times_mean_free_path_along_best_axis_1e-16_ohm_m2": 43.0, "resistivity_times_mean_free_path_along_worst_axis_1e-16_ohm_m2": 69.7, "spin_polarisation_of_current_percent": 100}, "ground_state": {"method": "r²SCAN+U", "program": "dft", "energy_above_hull_meV_per_atom": 60, "magnetic_order": "ferromagnetic"}, "notes_on_the_results": {"notes": ["The plasma frequency is 1.07 eV at 10° from [101], 0.89 at 9° from [10−1] and 0.76 along b, with a root mean square of 0.92.", "The resistivity times λ is 43.0 × 10⁻¹⁶ Ω m² at 16° from the normal to the bc plane, 53.6 at 16° from c and 69.7 along b, with a harmonic mean of 53.3.", "The mean plasma frequency is 0.92 eV for the majority spin and 0.00 eV for the minority spin, which add in squares. In these sums the two spins have 0.38 and 0.00 states per eV and atom. With one relaxation time, the current's spin polarisation is 100%, in favour of the majority spin.", "The remaining notes are on the crystal's structure and ground state.", "The ground state's Fermi level lies about 0.4 eV below a gap of about 2.7 eV, with 1 hole between them for every 12 atoms.", "The crystal comes out as a metal with its U, which suits insulators: a U favours moments, and an order of charges or orbitals that would open a gap can be missed."]}, "run_times": {"this_property": ["r²SCAN+U single point with band energies, 6 runs (12 atoms, 960 k-points, spin-polarised): from 30 s (bands at 222 k-points) to 68 s (bands at 821 k-points) on 16 vCPUs (Intel Xeon), summing to 4.4 min.", "BoltzTraP2, band interpolation and Boltzmann transport, 3 runs (12 atoms, 8 bands): from 4 s (222 irreducible k-points) to 17 s (1,642 irreducible k-points) on 4 vCPUs (AMD EPYC), summing to 26 s.", "Together these used 72 vCPU-minutes."]}}